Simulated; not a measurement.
{"material": "amorphous SiO₂/largely crystalline HfO₂ with an oxide layer of 50% Ce and 50% Li", "family": "dipole layers between amorphous silica and largely crystalline hafnia", "design": {"dopant": "Li", "codopant": "Ce", "share": 50}, "added_cations_1e14_per_cm2": {"Ce": 3.63, "Li": 3.63}, "method": "Learned potentials made this structure. NEP89 quenched the two films, and PET-MAD relaxed them, and then, with every mass set to 25 u, melted the middle of the stack at 5000 K, held it at 3200 K for 4.5 ps, cooled it to 1400 K in 9 ps and then to 100 K, and relaxed it. r²SCAN at 500 eV (PAW, Γ point, dipole correction) then relaxed it for up to 12 steps, towards 0.12 eV/Å. Atoms tagged 0 stayed where the potentials put them, and those tagged 2 moved as one body. The undoped stacks' and crystalline oxides' values were calculated beforehand in the DFT code, with the same PAW files. A threshold shift is the vacuum step of a blank, which is the same stack with a layer of HfO₂, less this stack's.", "check_against_measurements": "This method missed its check: for six elements, differences between mean shifts were 0.32 V off, where 0.25 was allowed and predicting no change gives 0.44. That supports a large change's direction, and not its size. The other quantities are unchecked. No measured shift was compared for Ce. No measured shift was compared for Li.", "limits": "There is no silicon channel, gate metal or fixed charge, and the layer was put at the interface by hand. The potentials have no explicit long-range electrostatics. PET-MAD's energies favour large dipoles more than r²SCAN's do, so it probably exaggerates differences between layers. The slab's free faces can set its gap. The melt's height is fixed by an assumed volume for each oxide, which the added thickness mostly repeats.", "note": "This is one small glass. Its step scatters from glass to glass by 0.6 to 1.2 V, depending on the layer, so only the mean of many is a prediction. A state's shares are as the DFT code divides it among the atoms, and another division would give other shares.", "zero_of_the_shifts": "The blank only adds HfO₂ to HfO₂, which should shift nothing, yet its vacuum step lies 0.26 ± 0.05 V from that of the stack with no layer, for an unknown cause. So the zero of these shifts is unsure by about that much, and those from the blank were mostly more negative than the measured ones.", "threshold_shift_of_all_cells_V": {"mean": -0.729, "standard_error": 0.064, "cells": 121, "mean_from_the_stack_with_no_layer": -0.467}, "r2SCAN": {"vacuum_step_hafnia_less_silica_eV": -0.194, "slab_gap_eV": 0.668, "highest_filled_state_shares": {"O": 0.93, "Si": 0.0, "Hf": 0.05, "Li": 0.0, "Ce": 0.02}, "lowest_empty_state_shares": {"O": 0.05, "Si": 0.0, "Hf": 0.0, "Li": 0.0, "Ce": 0.95}, "threshold_shift_V": -1.073, "largest_force_left_eV_per_angstrom": 0.073, "dopants": {"Ce": {"effective_coordination_number": 4.83, "oxygen_bond_angstrom": 2.239, "share_of_its_oxygens_on_Si": 0.29, "share_of_its_oxygens_on_Hf": 0.71}, "Li": {"effective_coordination_number": 2.76, "oxygen_bond_angstrom": 1.877, "share_of_its_oxygens_on_Si": 0.3, "share_of_its_oxygens_on_Hf": 0.7}}, "Si_O_Si_bridges": 42, "oxygens_on_one_Si": 12, "O_O_bonds": 0}, "structure_from_the_learned_potentials": {"cell_angstrom": [10.5, 10.5, 29.0], "elements": "O O Si O O O O O O Si Si O Si Si Si O O O Si O O O Si O O O Si Si O O Si O O O Si O Si O O Si O O O O O Si O Si O Si Si O O Si Si Si O O O O O Si O O O O Si Si O O O O Hf O O Hf Hf O O Hf O O O Hf O O O O O O O O O Hf O O O Hf Hf O O Hf O Hf O O Hf O Hf O Hf O O O Hf O Hf Hf O O O O O Hf Hf O Hf Hf Hf Hf O O O O O O Hf O O O O Hf O O O Li Ce O O Ce Ce Li O O O O O O Li Li O Ce", "tags": "011110111000001011111011111000010110111000100010011000110110111011010101211221211111222112112222112221111222212121111222221121121111112211222222111111111111111111", "positions_angstrom": [[4.499, 5.243, 8.308], [2.107, 2.733, 9.892], [4.455, 4.303, 12.923], [2.132, 8.779, 11.976], [4.532, 1.007, 14.772], [5.368, 9.921, 8.138], [6.517, 9.784, 14.288], [7.551, 9.957, 11.312], [9.986, 8.965, 11.713], [0.792, 3.009, 8.958], [7.914, 2.068, 6.684], [8.447, 5.785, 8.817], [2.76, 0.124, 5.944], [0.438, 2.083, 6.173], [8.356, 6.668, 10.173], [2.792, 8.955, 5.53], [5.76, 7.191, 13.471], [8.736, 8.185, 9.658], [9.676, 6.238, 12.938], [9.367, 6.099, 11.338], [0.481, 9.828, 13.864], [0.823, 3.657, 5.789], [3.645, 8.96, 11.45], [5.924, 1.138, 10.115], [4.384, 9.833, 12.6], [8.068, 2.069, 11.295], [0.088, 0.911, 13.687], [3.788, 9.513, 8.331], [1.086, 4.467, 8.24], [6.609, 2.054, 5.679], [2.963, 7.455, 6.361], [5.43, 5.101, 11.936], [4.731, 3.863, 6.054], [0.481, 7.533, 17.702], [5.682, 6.707, 11.933], [4.02, 1.155, 5.525], [2.382, 3.845, 11.112], [0.493, 7.199, 13.244], [3.506, 3.194, 12.172], [8.201, 5.135, 7.36], [9.337, 1.757, 5.931], [6.716, 5.608, 6.791], [9.543, 0.315, 9.923], [8.079, 3.522, 7.388], [2.84, 0.066, 7.563], [6.01, 0.874, 8.553], [4.437, 7.545, 11.234], [5.057, 2.26, 6.211], [9.622, 5.495, 6.59], [9.557, 1.687, 10.825], [6.907, 0.964, 11.383], [3.342, 8.028, 7.838], [1.396, 0.926, 5.483], [5.08, 5.308, 6.779], [0.713, 8.704, 12.714], [5.349, 0.152, 13.629], [7.493, 1.018, 7.874], [3.19, 2.928, 15.752], [8.754, 7.962, 16.144], [1.676, 6.366, 6.378], [6.921, 6.862, 10.9], [4.736, 2.589, 15.286], [10.009, 2.92, 9.905], [4.261, 6.503, 5.98], [3.542, 9.588, 9.95], [5.713, 7.704, 16.171], [0.707, 5.04, 6.727], [8.95, 9.465, 10.607], [0.707, 1.94, 7.755], [5.541, 2.128, 19.302], [5.08, 1.998, 7.824], [6.074, 1.254, 12.698], [9.083, 4.655, 21.978], [5.506, 10.052, 19.839], [5.769, 2.818, 16.453], [3.831, 2.068, 23.083], [7.331, 2.069, 23.085], [2.72, 2.074, 18.273], [5.58, 6.017, 23.458], [5.469, 8.808, 17.951], [3.402, 5.283, 13.707], [9.072, 5.072, 19.955], [8.886, 4.097, 16.127], [9.324, 8.968, 17.926], [0.327, 8.792, 21.702], [9.084, 3.213, 23.507], [3.831, 8.791, 21.699], [4.021, 4.778, 17.731], [10.1, 4.971, 13.875], [3.835, 6.069, 21.499], [10.433, 1.33, 12.128], [2.094, 7.295, 19.789], [7.325, 8.79, 21.7], [9.076, 9.904, 21.985], [7.329, 6.071, 21.499], [9.076, 0.769, 23.457], [2.132, 4.737, 19.629], [0.316, 6.192, 19.441], [5.579, 9.907, 21.988], [7.336, 3.541, 21.691], [2.08, 3.21, 23.501], [2.101, 8.71, 18.377], [9.012, 10.228, 19.723], [6.042, 3.774, 18.188], [5.486, 7.362, 19.485], [0.331, 6.071, 21.498], [5.584, 4.657, 21.976], [5.58, 0.772, 23.464], [0.328, 7.314, 23.088], [3.611, 10.08, 17.743], [3.83, 7.315, 23.088], [1.714, 5.245, 15.894], [9.075, 8.459, 23.512], [5.532, 4.85, 19.886], [9.161, 2.107, 16.457], [0.807, 10.075, 17.462], [7.449, 6.611, 19.48], [0.329, 2.068, 23.082], [2.079, 6.015, 23.454], [3.833, 3.539, 21.689], [2.079, 0.768, 23.455], [0.327, 0.82, 21.498], [2.743, 8.533, 15.357], [7.285, 0.756, 18.986], [7.326, 7.315, 23.089], [6.198, 0.08, 17.488], [2.099, 3.92, 17.644], [2.079, 9.902, 21.983], [7.131, 8.013, 14.812], [3.877, 6.108, 19.375], [5.263, 3.498, 14.057], [7.9, 2.607, 18.24], [2.179, 10.124, 19.872], [0.616, 2.433, 16.749], [3.837, 0.82, 21.5], [2.079, 8.458, 23.51], [3.936, 0.874, 19.397], [9.301, 7.546, 19.521], [7.327, 0.821, 21.501], [0.331, 3.54, 21.687], [5.576, 8.462, 23.517], [2.083, 4.654, 21.976], [9.08, 6.017, 23.456], [5.582, 3.215, 23.503], [1.447, 1.62, 14.225], [0.339, 0.564, 19.668], [2.181, 0.753, 16.295], [3.626, 7.484, 17.757], [1.083, 3.976, 12.047], [9.836, 5.892, 16.078], [3.639, 6.872, 15.482], [3.73, 6.382, 9.481], [7.314, 5.368, 17.94], [0.209, 4.846, 17.916], [8.425, 6.84, 13.754], [8.735, 0.348, 17.309], [7.399, 8.394, 18.327], [9.35, 1.367, 14.597], [8.875, 4.2, 18.392], [3.769, 3.844, 9.038], [2.954, 5.12, 10.451], [1.568, 3.901, 14.103]]}, "structure_after_r2SCAN": {"cell_angstrom": [10.5, 10.5, 29.0], "elements": "O O Si O O O O O O Si Si O Si Si Si O O O Si O O O Si O O O Si Si O O Si O O O Si O Si O O Si O O O O O Si O Si O Si Si O O Si Si Si O O O O O Si O O O O Si Si O O O O Hf O O Hf Hf O O Hf O O O Hf O O O O O O O O O Hf O O O Hf Hf O O Hf O Hf O O Hf O Hf O Hf O O O Hf O Hf Hf O O O O O Hf Hf O Hf Hf Hf Hf O O O O O O Hf O O O O Hf O O O Li Ce O O Ce Ce Li O O O O O O Li Li O Ce", "tags": "011110111000001011111011111000010110111000100010011000110110111011010101211221211111222112112222112221111222212121111222221121121111112211222222111111111111111111", "positions_angstrom": [[4.499, 5.243, 8.308], [2.08, 2.7, 9.91], [4.349, 4.23, 12.986], [2.144, 8.694, 11.988], [4.396, 0.905, 14.724], [5.368, 9.921, 8.138], [6.434, 9.721, 14.337], [7.572, 9.967, 11.396], [10.046, 8.927, 11.589], [0.792, 3.009, 8.958], [7.914, 2.068, 6.684], [8.447, 5.785, 8.817], [2.76, 0.124, 5.944], [0.438, 2.083, 6.173], [8.295, 6.646, 10.176], [2.792, 8.955, 5.53], [5.686, 7.136, 13.439], [8.596, 8.182, 9.676], [9.591, 6.226, 12.937], [9.314, 6.087, 11.332], [0.433, 9.751, 13.808], [0.823, 3.657, 5.789], [3.635, 8.899, 11.426], [5.915, 1.093, 10.126], [4.396, 9.767, 12.557], [8.021, 2.091, 11.273], [-0.006, 0.822, 13.666], [3.788, 9.513, 8.331], [1.086, 4.467, 8.24], [6.609, 2.054, 5.679], [2.963, 7.455, 6.361], [5.35, 5.008, 12.008], [4.731, 3.863, 6.054], [0.288, 7.34, 17.756], [5.611, 6.61, 11.919], [4.02, 1.155, 5.525], [2.349, 3.796, 11.135], [0.444, 7.138, 13.203], [3.422, 3.115, 12.22], [8.201, 5.135, 7.36], [9.337, 1.757, 5.931], [6.716, 5.608, 6.791], [9.473, 0.314, 9.892], [8.079, 3.522, 7.388], [2.84, 0.066, 7.563], [6.01, 0.874, 8.553], [4.394, 7.468, 11.195], [5.057, 2.26, 6.211], [9.622, 5.495, 6.59], [9.506, 1.682, 10.801], [6.888, 0.959, 11.41], [3.342, 8.028, 7.838], [1.396, 0.926, 5.483], [5.08, 5.308, 6.779], [0.694, 8.633, 12.661], [5.304, 0.098, 13.621], [7.493, 1.018, 7.874], [3.03, 2.78, 15.782], [8.557, 7.683, 16.196], [1.676, 6.366, 6.378], [6.84, 6.73, 10.877], [4.57, 2.455, 15.317], [9.994, 2.911, 9.89], [4.261, 6.503, 5.98], [3.526, 9.563, 9.946], [5.524, 7.543, 16.143], [0.707, 5.04, 6.727], [8.917, 9.459, 10.598], [0.707, 1.94, 7.755], [5.389, 1.872, 19.328], [5.08, 1.998, 7.824], [6.051, 1.226, 12.733], [8.916, 4.374, 22.017], [5.333, 9.801, 19.86], [5.608, 2.582, 16.494], [3.665, 1.787, 23.122], [7.165, 1.788, 23.124], [2.588, 1.843, 18.282], [5.414, 5.736, 23.497], [5.313, 8.564, 18.009], [3.277, 5.208, 13.745], [8.91, 4.797, 19.984], [8.746, 3.83, 16.081], [9.12, 8.707, 17.999], [0.161, 8.511, 21.741], [8.917, 2.932, 23.546], [3.664, 8.51, 21.738], [3.857, 4.556, 17.771], [9.954, 4.942, 13.882], [3.669, 5.788, 21.539], [10.355, 1.306, 12.123], [1.935, 7.044, 19.794], [7.159, 8.509, 21.739], [8.909, 9.623, 22.024], [7.163, 5.79, 21.539], [8.91, 0.488, 23.496], [1.961, 4.473, 19.649], [0.14, 5.953, 19.495], [5.412, 9.626, 22.027], [7.169, 3.26, 21.73], [1.914, 2.93, 23.54], [1.938, 8.48, 18.389], [8.849, 9.963, 19.747], [5.898, 3.521, 18.229], [5.315, 7.109, 19.532], [0.165, 5.791, 21.537], [5.417, 4.376, 22.015], [5.413, 0.491, 23.503], [0.161, 7.033, 23.127], [3.47, 9.864, 17.771], [3.663, 7.034, 23.127], [1.56, 5.073, 15.917], [8.909, 8.178, 23.551], [5.395, 4.602, 19.908], [9.004, 1.842, 16.484], [0.696, 9.879, 17.433], [7.273, 6.319, 19.53], [0.163, 1.787, 23.121], [1.912, 5.734, 23.493], [3.667, 3.258, 21.729], [1.913, 0.488, 23.494], [0.161, 0.539, 21.538], [2.533, 8.412, 15.517], [7.122, 0.524, 19.04], [7.159, 7.034, 23.128], [6.089, -0.185, 17.528], [1.947, 3.692, 17.686], [1.912, 9.622, 22.022], [6.979, 7.918, 14.822], [3.718, 5.862, 19.427], [5.121, 3.442, 14.156], [7.747, 2.356, 18.252], [2.005, 9.875, 19.884], [0.444, 2.174, 16.82], [3.67, 0.539, 21.54], [1.912, 8.177, 23.55], [3.774, 0.628, 19.453], [9.116, 7.279, 19.583], [7.16, 0.54, 21.54], [0.165, 3.26, 21.727], [5.41, 8.181, 23.556], [1.916, 4.374, 22.015], [8.913, 5.736, 23.495], [5.415, 2.934, 23.542], [1.307, 1.566, 14.255], [0.174, 0.309, 19.726], [2.045, 0.546, 16.337], [3.478, 7.253, 17.794], [1.031, 3.986, 12.041], [9.601, 5.677, 16.129], [3.443, 6.724, 15.562], [3.704, 6.356, 9.492], [7.189, 5.109, 17.942], [0.042, 4.639, 17.92], [8.344, 6.897, 13.692], [8.604, 0.088, 17.336], [7.228, 8.082, 18.347], [9.232, 1.17, 14.594], [8.737, 3.934, 18.431], [3.828, 3.848, 9.11], [2.987, 5.046, 10.479], [1.412, 3.823, 14.106]]}, "run_times": ["melt and quench of 2 cells with the learned potential PET-MAD, 64 runs (162 atoms): 2,129 to 5,358 s each on 4 vCPUs (AMD EPYC, Intel Xeon).", "r²SCAN relaxation, 128 runs (162 atoms): 332 to 5,263 s each on 16 vCPUs (AMD EPYC, Intel Xeon).", "HSE06 single point, 4 runs (162 atoms): 456 to 1,578 s each on 16 vCPUs (AMD EPYC, Intel Xeon)."]}